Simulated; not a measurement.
{"material": "rock-salt MgO with 1 Al for Mg and 1 N for O in 16 formula units, in the lowest arrangement found, stress-free", "wanted": "its permittivity, soft modes and gap, as a capacitor's dielectric", "series": ["rock-salt MgO with n times 1 Al for Mg and 1 N for O, in the lowest arrangement found, stress-free: the share changes", "rock-salt MgO with 1 M for Mg and 1 N for O in 16 formula units, in the lowest arrangement found, stress-free: M changes", "rock-salt MgO with 1 Al for Mg in 16 formula units, made neutral, in the lowest arrangement found, stress-free: what makes it neutral changes"], "method": "Plane-wave PAW DFT in VASP 6.6.1 (a patched build, r10), at 0 K and without spin, in a neutral periodic cell, Mg₁₅AlO₁₅N. It has a cutoff of 600 eV, mostly the GW potentials, a correction for Pulay stress, and 16 k-points, moved a quarter of a step off Γ. The learned potential PET-MAD relaxed all 3 distinct arrangements of the added and missing atoms. It then searched for distortions from 40 shaken starts, and PBEsol relaxed its lowest minimum. Each functional relaxed the atoms and the lattice itself, and went on downhill wherever a vibration at Γ was unstable, alone or with a strain, whose stiffness was taken from the learned potential. So only distortions with this cell's period were tried. Force constants are by central differences: along all 93 directions in PBEsol, and along the soft and polar ones (6 in r²SCAN+rVV10 and 10 in the LDA) in the others, with PBEsol's between the rest. Optical permittivities and Born charges are by perturbation theory, which VASP doesn't have for meta-GGAs. So each permittivity that is labelled r²SCAN+rVV10 has that functional's structure and forces, but PBEsol's optical part and Born charges on that structure. For fields of 1 MV/cm, the atoms are relaxed at fixed strain under the field's forces on their zero-field Born charges, with the symmetry that the field leaves. Gaps are on a finer mesh through Γ. A hybrid's is for the r²SCAN+rVV10 structure, as PBEsol's gap there plus the hybrid's change from it on a coarse mesh. The dielectric-dependent hybrid is PBE0 with its share of exact exchange set to 1 over PBEsol's mean optical permittivity there.", "definitions": "Permittivities are relative and at fixed strain, for one domain with classical ions at 0 K, and have no part from moving walls, hopping defects or carriers. a, b and c are the conventional axes of the ideal rock-salt structure, as this cell deforms them. Where it shears them, values along a, b and c are along the three perpendicular directions that lie nearest to them. A mean is a third of the trace. A numerical range is for every force constant being 0.1 eV/Å² stiffer or softer, and a permittivity is given as over a value where a direction that carries a dipole is too flat to resolve. The permittivity between two fields is the change in electric displacement over the change in field, each applied to the relaxed cell. An axis's soft mode is the lowest transverse vibration that gives at least a tenth of the ions' permittivity along it, or else the one that gives most. Where several give about a tenth, a slight change in the forces can change which that is. A negative frequency is an imaginary one. A polar distortion is one that allows a polarisation which the ions on their ideal sites wouldn't, and may be only a dopant's off-centring. Shifts are from the nearest ideal sites, less the anions' mean shift. Their polarisation has no part from the electrons, and includes that of the atoms that move around a dopant or vacancy, which isn't ferroelectricity. Space groups hold within 0.012 Å, and coordinations are Hoppe's effective ones. A cell's framework is the bonds of the cations on Mg's sites, up to 1.3 times each one's mean length. The cell counts as its phase while it keeps most of the ideal framework's bonds, gains few others, and keeps roughly its shape, so it may be tilted, distorted, or rebuilt around a dopant.", "known_errors": ["Against measurements, where the first method is judged by marks that were set beforehand. In these checks alone, a cell with any polar distortion counts as having a 1/ε of 0, since none of the measured crystals is ferroelectric.", "1/ε of rock-salt oxides at room temperature, in r²SCAN+rVV10, PBEsol and the LDA: 4 values are off by a mean 20%, 32% and 29%, or with signs −18%, −32% and −27% (mark 20%). That passes.", "1/ε between undoped oxides or their axes, in r²SCAN+rVV10, PBEsol and the LDA: 20 changes are off by 23%, 24% and 26% of their mean size (mark 50%); the sign is right in 20, 20 and 20 of 20 (mark 80%). That passes. Scored again afterwards, with each polar cell's own permittivity: 20 changes are off by 24%, 26% and 26% of their mean size; the sign is right in 20, 19 and 20 of 20.", "1/ε with doping or alloying, in rutile, perovskites and MgO, where Al in rutile has only a sign, in r²SCAN+rVV10, PBEsol and the LDA: 7 changes are off by 132%, 122% and 136% of their mean size (mark 50%); the sign is right in 8, 5 and 7 of 10 (mark 80%). That misses. Scored again afterwards, with each polar cell's own permittivity: 7 changes are off by 62%, 72% and 63% of their mean size; the sign is right in 8, 6 and 7 of 10.", "The permittivity in a field has no check against measurements for such oxides.", "Undoped oxides' soft modes at room temperature, in r²SCAN+rVV10, PBEsol and the LDA: 11 values are off by a mean 17%, 27% and 15%, or with signs −14%, −27% and −9% (mark 15%). That misses.", "Undoped oxides' lattice constants at room temperature, in r²SCAN+rVV10, PBEsol and the LDA: 12 values are off by a mean 0.2%, 0.3% and 1.2%, or with signs −0.2%, −0.3% and −1.2% (mark 0.5%). That passes.", "Undoped oxides' optical permittivity, which for the first method is PBEsol's on its structure, in r²SCAN+rVV10, PBEsol and the LDA: 7 values are off by a mean 15%, 16% and 15%, or with signs 15%, 16% and 15% (mark 10%). That misses.", "Undoped oxides' gaps, mostly optical ones, in HSE06, the dielectric-dependent hybrid, r²SCAN+rVV10, PBEsol and the LDA: 18 values are off by a mean 8%, 6%, 29%, 42% and 40%, or with signs −2.6%, 3.0%, −29%, −42% and −40% (mark 10%); 11 changes are off by 38%, 20%, 38%, 48% and 43% of their mean size (mark 50%); the sign is right in 10, 11, 10, 9 and 10 of 11 (mark 80%). That passes.", "Measured films of about Mg₁₃Be₃O₁₆ have a permittivity of 18 (Lee and others), nearly twice MgO's, which this method misses: r²SCAN+rVV10 gives about 9.6, against MgO's 9.5.", "A finer k-mesh moved a soft mode's force constant by up to 0.1 eV/Å² in rutile, anatase and SrTiO₃, which is about 3% of a permittivity of 100, and 30% of one of 1,000. Equivalent axes can differ by as much. Four cases were repeated whole on finer meshes, which moved their gaps by under 1%.", "In the first 63 repeats in Quantum ESPRESSO, with other potentials, PBEsol's 1/ε differed by a median 3%. Soft crystals differed more: KTaO₃'s permittivity was about 330 here and 2,500 there, and BaO's 109 and 75.", "A doped cell is one arrangement, and not an average over them. So the arrangement, and the cell's shape, can decide the sign of a change, and of a trend with the share.", "The learned potential slightly favours polar forms. Of the first 135 cells that were searched again from another seed, two ended lower, by 1 and 4 meV per formula unit. "], "static_permittivity_along_a_b_c": {"r²SCAN+rVV10": [10.5, 10.8, 10.8], "PBEsol": [11.3, 11.6, 11.6], "LDA": [10.4, 10.7, 10.7]}, "mean_static_permittivity": {"r²SCAN+rVV10": 10.7, "PBEsol": 11.5, "LDA": 10.6}, "optical_permittivity_along_a_b_c": {"PBEsol on the r²SCAN+rVV10 structure": [3.3, 3.28, 3.28], "PBEsol": [3.32, 3.31, 3.31], "LDA": [3.25, 3.23, 3.23]}, "along c (the most polarisable axis in PBEsol)": {"static_permittivity's_numerical_range": {"r²SCAN+rVV10": [10.8, 10.9], "PBEsol": [11.5, 11.7], "LDA": [10.7, 10.8]}, "permittivity_between_fields_of_±1_MV_per_cm": {"r²SCAN+rVV10": 10.8, "PBEsol": 11.6, "LDA": 10.7}, "polarisation_gained_in_each_field_uC_per_cm2": {"r²SCAN+rVV10": [0.87, 0.87], "PBEsol": [0.94, 0.94], "LDA": [0.86, 0.86]}, "energy_stored_in_each_field_J_per_cm3": {"r²SCAN+rVV10": [0.44, 0.44], "PBEsol": [0.47, 0.47], "LDA": [0.43, 0.43]}}, "soft_mode_along_a_b_c_per_cm": {"r²SCAN+rVV10": [226, 288, 288], "PBEsol": [215, 275, 275], "LDA": [231, 372, 372]}, "its_share_of_the_ions'_permittivity": {"r²SCAN+rVV10": [0.19, 0.11, 0.11], "PBEsol": [0.19, 0.12, 0.12], "LDA": [0.18, 0.3, 0.3]}, "the_cell's_lowest_and_highest_optical_vibration_per_cm": {"PBEsol": [215, 686]}, "gap_eV": {"r²SCAN+rVV10": 4.51, "PBEsol": 3.57, "LDA": 3.9, "HSE06": 5.36, "dielectric-dependent hybrid": 6.62}, "dielectric-dependent_hybrid's_share_of_exact_exchange": 0.304, "space_group": {"r²SCAN+rVV10": "I4mm, barely polar", "PBEsol": "I4mm, barely polar", "LDA": "I4mm, barely polar"}, "a_b_c_A": {"r²SCAN+rVV10": [4.18, 4.184, 4.184], "PBEsol": [4.204, 4.208, 4.208], "LDA": [4.157, 4.16, 4.16]}, "angles_deg": {"r²SCAN+rVV10": [90.0, 90.0, 90.0], "PBEsol": [90.0, 90.0, 90.0], "LDA": [90.0, 90.0, 90.0]}, "volume_per_formula_unit_A3": {"r²SCAN+rVV10": 18.3, "PBEsol": 18.61, "LDA": 17.98}, "mean_polar_shift_of_Mg_along_a_b_c_A": {"r²SCAN+rVV10": [0.008, 0.0, 0.0], "PBEsol": [0.009, 0.0, 0.0], "LDA": [0.008, 0.0, 0.0]}, "polarisation_of_the_ions'_shifts_by_formal_charges_uC_per_cm2": {"r²SCAN+rVV10": 0.6, "PBEsol": 0.5, "LDA": 0.6}, "what_explains_them_in_r²SCAN+rVV10": {"by_element": {"Mg": {"mean_bond_A": 2.096, "shortest_bond_A": 2.068, "coordination": 6.0, "largest_shift_A": 0.09, "mean_PBEsol_born_charge_along_a_b_c_e": [1.96, 1.97, 1.97]}, "Al": {"mean_bond_A": 1.997, "shortest_bond_A": 1.903, "coordination": 5.9, "largest_shift_A": 0.08, "mean_PBEsol_born_charge_along_a_b_c_e": [2.97, 2.8, 2.8]}, "O": {"largest_shift_A": 0.15, "mean_PBEsol_born_charge_along_a_b_c_e": [-2.0, -2.01, -2.01]}, "N": {"largest_shift_A": 0.11, "mean_PBEsol_born_charge_along_a_b_c_e": [-2.41, -2.08, -2.08]}}, "framework's_bonds": {"ideal": 96, "lost": 0, "new": 0}, "valence_edge": {"over_the_mean_potential_at_the_oxygen_cores_eV": 122.62, "elements'_shares": {"N": 0.58, "O": 0.33, "Mg": 0.09}}, "conduction_edge": {"over_the_mean_potential_at_the_oxygen_cores_eV": 127.13, "elements'_shares": {"O": 0.48, "Mg": 0.43, "Al": 0.06}}}, "changes": {"from": "rock-salt MgO, stress-free", "1000 over the mean static permittivity": {"r²SCAN+rVV10": -12.6, "PBEsol": -12.2, "LDA": -12.2, "methods_agree_on_the_sign": "yes"}, "the permittivity between fields of ±1 MV/cm along the most polarisable axis": {"r²SCAN+rVV10": 1.33, "PBEsol": 1.5, "LDA": 1.3, "methods_agree_on_the_sign": "yes"}, "the gap, in eV": {"r²SCAN+rVV10": -1.24, "PBEsol": -1.08, "LDA": -1.14, "HSE06": -1.3, "dielectric-dependent hybrid": -1.49, "methods_agree_on_the_sign": "yes"}}, "r²SCAN+rVV10_structure": {"cell_A": [[4.18, 4.184, 4.184], [4.18, 4.184, -4.184], [-4.18, 4.184, -4.184]], "fractional_positions": {"Mg": "0.2531 0.0000 0.7530; 0.0000 0.2500 0.2500; 0.0009 0.9997 0.0003; 0.2531 0.2470 0.0000; 0.0000 0.7500 0.7500; 0.9991 0.5006 0.4994; 0.2507 0.5001 0.2506; 0.2507 0.7494 0.4999; 0.5000 0.9997 0.4994; 0.7469 0.0000 0.2469; 0.7493 0.2508 0.4999; 0.7493 0.5001 0.7492; 0.5000 0.7611 0.2389; 0.5000 0.5006 0.0003; 0.7469 0.7531 0.0000", "Al": "0.5000 0.2403 0.7597", "O": "0.0000 0.9999 0.5001; 0.9943 0.2531 0.7469; 0.0000 0.4999 0.0001; 0.2480 0.9999 0.2521; 0.5000 0.4822 0.5178; 0.0057 0.7474 0.2526; 0.2585 0.4941 0.7474; 0.2585 0.2526 0.5059; 0.5000 0.2531 0.2526; 0.7415 0.0111 0.7474; 0.5000 0.7474 0.7469; 0.2480 0.7479 0.0001; 0.7520 0.4959 0.2521; 0.7415 0.2526 0.9889; 0.7520 0.7479 0.5041", "N": "0.5000 0.0127 0.9873"}}, "run_times": ["a search with the learned potential PET-MAD (32 atoms): 80 s on 16 vCPUs (AMD EPYC).", "PBEsol relaxation in VASP, 2 runs (32 atoms): 76 to 78 s each on 32 vCPUs (AMD EPYC).", "PBEsol forces on displaced atoms in VASP, 3 runs (32 atoms): 352 to 418 s each on 32 vCPUs (AMD EPYC, Intel Xeon).", "r²SCAN+rVV10 relaxation in VASP (32 atoms): 567 s on 32 vCPUs (Intel Xeon).", "PBEsol permittivity and Born charges by perturbation theory in VASP, 2 runs (32 atoms): 288 to 392 s each on 32 vCPUs (Intel Xeon).", "r²SCAN+rVV10 forces on displaced atoms in VASP, 2 runs (32 atoms): 449 to 469 s each on 32 vCPUs (AMD EPYC, Intel Xeon).", "r²SCAN+rVV10 relaxation under constant forces in VASP (32 atoms): 464 s on 32 vCPUs (AMD EPYC).", "r²SCAN+rVV10 levels on a fine mesh in VASP (32 atoms): 151 s on 32 vCPUs (AMD EPYC).", "PBEsol relaxation under constant forces in VASP (32 atoms): 76 s on 32 vCPUs (AMD EPYC).", "PBEsol levels on a fine mesh in VASP, 2 runs (32 atoms): 76 to 91 s each on 32 vCPUs (AMD EPYC, Intel Xeon).", "LDA relaxation in VASP (32 atoms): 66 s on 32 vCPUs (Intel Xeon).", "LDA forces on displaced atoms in VASP, 3 runs (32 atoms): 70 to 150 s each on 32 vCPUs (AMD EPYC, Intel Xeon).", "LDA permittivity and Born charges by perturbation theory in VASP (32 atoms): 380 s on 32 vCPUs (Intel Xeon).", "LDA relaxation under constant forces in VASP (32 atoms): 59 s on 32 vCPUs (AMD EPYC).", "LDA levels on a fine mesh in VASP (32 atoms): 94 s on 32 vCPUs (AMD EPYC).", "HSE06 single point in VASP (32 atoms): 396 s on 32 vCPUs (AMD EPYC).", "dielectric-dependent hybrid single point in VASP (32 atoms): 271 s on 32 vCPUs (Intel Xeon)."]}